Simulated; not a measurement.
{"formula": "Cu2InAlSe4", "space_group": "I-4", "property": "surface energy and band edges", "of": {"face": "(1 0 1)", "terminations": ["Cu, with Se at 0.52 Å and Cu at 1.27 Å beneath it as cut", "Se, with Al at 0.74 Å beneath it as cut"]}, "method": {"name": "r²SCAN on a slab, with HSE06 for the band edges that are marked so", "program": "dft", "known_error": "In our tests on ten faces, ionisation energies were on average 0.4 eV off in HSE06 and 0.8 in r²SCAN, and up to 1.1 and 1.7 too low (MgO), and seven faces' affinities 0.3 and 0.4 eV off on average, and up to 0.9 and 1.2; the surface energy is untested."}, "notes": ["The cut breaks 8.3 Cu–Se (2.42 to 2.43 Å) and 2.8 Al–Se (2.41 Å) bonds per nm², for the two new faces together.", "The slab's two sides differ, so its energy and stress are their means, and any pair of numbers is in the order of the terminations.", "The slab is bare and stoichiometric. A learned potential (PET-OMat) chose its cut and starting positions, from which r²SCAN relaxed it, with its middle held. A reconstruction may have been missed.", "The remaining notes are on the crystal's structure and ground state.", "r²SCAN puts Cu's and Ag's filled d levels too high, so such a compound's gap is typically 0.6 to 1.1 eV too narrow, and can close."], "caution": "Some of these results are doubtful; see the notes after them.", "structure": {"cell": {"a": 5.697, "c": 11.364}, "sites": [["Cu", "2a", 0, 0, 0], ["Cu", "2c", 0, 0.5, 0.25], ["In", "2b", 0, 0, 0.5], ["Al", "2d", 0, 0.5, 0.75], ["Se", "8g", 0.2337, 0.2368, 0.8681]], "relaxed_in": "r²SCAN", "starting_structure": "a calculated one from the Materials Project", "slab": {"atoms": 32, "thickness_A": 20.4, "surface_cell": {"a": 5.7, "b": 6.97, "gamma": 114.1}}}, "values": {"mean_surface_energy_J_per_m2": 0.46, "ionisation_energy_eV": [5.14, 5.3], "electron_affinity_eV": [4.45, 4.61], "ionisation_energy_hse06_eV": [5.73, 5.88], "electron_affinity_hse06_eV": [4.26, 4.41], "mean_tensile_surface_stress_averaged_over_directions_N_per_m": 0.1, "outer_atoms_move_out_from_slab_middle_A": [{"Cu": -0.97}, {"Se": -0.09}]}, "ground_state": {"method": "r²SCAN", "program": "dft", "energy_above_hull_meV_per_atom": 4, "magnetic_order": "none"}, "notes_on_the_results": {"notes": ["Relaxing moves Cu atoms by up to 1.2 Å, so the values are of a face that has rearranged, and may no longer end as it was cut.", "Another cut of this face gives 0.43 J/m², as the mean of its two sides."]}, "run_times": {"this_property": ["The learned potential PET-OMat, first guess at the structure, which DFT may not use (8 atoms): 10 s on 4 vCPUs (AMD EPYC).", "The learned potential PET-OMat, screening and relaxations of candidate slabs, 4 runs (at most 128 atoms): from 56 s (1 face) to 6.5 min (14 faces) on 16 vCPUs (AMD EPYC), summing to 11 min.", "r²SCAN single point, 22 runs: from 21 s (48 atoms, 3 k-points, cell with vacuum) to 17 min (144 atoms, 20 k-points, cell with vacuum) on 16 vCPUs (AMD EPYC), summing to 53 min.", "r²SCAN single point, 7 runs: from 28 s (8 atoms, 225 k-points) to 57 s (24 atoms, 9 k-points, cell with vacuum) on 4 vCPUs (AMD EPYC), summing to 5.1 min.", "r²SCAN relaxation in a fixed cell, 8 runs (cell with vacuum): from 39 s (32 atoms, 16 k-points, 4 steps) to 2.5 min (72 atoms, 8 k-points, 6 steps) on 16 vCPUs (AMD EPYC), summing to 10 min.", "r²SCAN single point with band energies, 4 runs (cell with vacuum): from 1.7 min (32 atoms, 25 k-points, bands at 29 k-points) to 7.3 min (72 atoms, 10 k-points, bands at 22 k-points) on 16 vCPUs (AMD EPYC), summing to 13 min.", "r²SCAN single point with band energies, 2 runs (8 atoms, bands at 1 k-point): 11 s (75 k-points) and 13 s (5×5×5 k-mesh) on 4 vCPUs (AMD EPYC).", "HSE06 single point (8 atoms, 75 k-points): 17 s on 16 vCPUs (AMD EPYC).", "HSE06 single point, 4 runs (cell with vacuum): from 8.5 min (24 atoms, 9 k-points) to 27 min (48 atoms, 3 k-points) on 16 vCPUs (AMD EPYC), summing to 63 min.", "Together these used 40 vCPU-hours.", "These runs were for 6 cuts of its faces together."]}}